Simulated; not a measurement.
{"formula": "TlHCO2", "space_group": "Pnna", "property": "point defect", "of": {"defect": "interstitial H"}, "method": {"name": "HSE06 supercell at one k-point, with the atoms held where r²SCAN left them after a search in PBEsol, and corrected for its size", "program": "VASP 6.6.1, with our DFT code for the band gap and the permittivities, and pydefect 0.10.1 for the correction", "known_error": "Hydrogen's levels were 0.09 eV from measured ones on average in eight semiconductors, though in wide gaps it came out deep where a shallow state is also seen."}, "notes": ["Charges from +1 to −1 were calculated, in a supercell of 80 atoms whose images lie 11.6 Å apart. There, at one mean-value k-point, away from Γ, VASP relaxed 13 defect structures with PBEsol, and then, with r²SCAN, the best at each charge that the defect held. A relaxation stops, often at its first step in the second functional, once it is predicted to gain under 4 meV more in the first or 8 meV in the second, and that gain is counted. One that runs out of steps may have up to 50 meV left. The size correction (after Kumagai and Oba) uses a static permittivity of 7 to 23 by axis.", "Only its likeliest places were calculated, so a lower one may have been missed. Only the nearest neighbours are listed, so longer bonds may be left out.", "In such a compound of Tl, HSE06's gap may be too wide as well as too narrow, and the levels' depths err with it.", "The remaining notes are on the crystal's structure and ground state.", "The gap in r²SCAN is typically 20 to 30% too narrow, by our tests.", "With spin–orbit coupling a gap in r²SCAN is usually too narrow, so it needn't be nearer the real one than the gap without."], "caution": "Some of these results are doubtful; see the notes after them.", "values": {"host_band_gap_eV": 4.41, "stable_charges": [1, -1], "transition_levels": [{"charges": "+1/-1", "above_valence_band_eV": 2.71, "below_conduction_band_eV": 1.7}]}, "structure": {"cell": {"a": 6.759, "b": 7.926, "c": 5.814}, "sites": [["Tl", "4c", 0.25, 0, 0.2364], ["H", "4d", 0.6659, 0.25, 0.25], ["C", "4d", 0.8296, 0.25, 0.25], ["O", "8e", 0.0842, 0.6702, 0.592]], "relaxed_in": "r²SCAN", "starting_structure": "a calculated one from the Materials Project"}, "ground_state": {"method": "r²SCAN", "program": "our DFT code", "energy_above_hull_meV_per_atom": 106, "magnetic_order": "none"}, "notes_on_the_results": {"notes": ["VASP then ran HSE06 on four of the defect's structures and on the perfect cell, with the atoms held. Those are the states that were stable in r²SCAN or might become so, and the hybrid hasn't tested any other charge. The valence-band top is the perfect cell's highest level, moved by r²SCAN's step from its k-point to the true top, and the gap of 4.4 eV is HSE06's by our DFT code. These values leave out spin–orbit coupling, which narrows the ground state's gap by 0.26 eV.", "As the Fermi level rises through the gap, the defect's charge goes from +1 to −1. (+1/−1) lies 2.71 eV above the valence-band top and 1.70 eV below the conduction-band bottom. It takes more than one electron at once (negative U), and there the charge 0 lies 1.07 eV higher.", "Counting from the valence-band top, the study from r²SCAN's energies, in the same gap, has (+1/−1) at 2.52 eV.", "At a charge of +1, it has 1 O at 1.06 Å, and one O atom has moved 1.1 Å towards it. At a charge of −1, it has 1 C at 1.12 Å.", "At a charge of −1 at least one starting structure didn't settle, or rearranged the whole cell, and is left out.", "The remaining notes are on the crystal's structure and ground state.", "The crystal's relaxation began in space group Pna2_1 with 20 atoms in the primitive cell, and ended within 0.03 Å of the higher symmetry of space group Pnna."]}, "run_times": {"this_property": ["Our DFT code, r²SCAN single point, 2 runs (20 atoms): 9 s (36 k-points) and 17 s (120 k-points) on 4 vCPUs (AMD EPYC).", "Our DFT code, HSE06 single point (20 atoms, 24 k-points): 33 s on 16 vCPUs (AMD EPYC).", "Our DFT code, r²SCAN single point with band energies (20 atoms, 64 k-points, bands at 4 k-points): 13 s on 4 vCPUs (AMD EPYC).", "Our DFT code, r²SCAN DFPT Γ-point phonons, permittivity and Born charges with their ground state (20 atoms, 36 k-points, further k-points of its own for the field's response): 43 s on 16 vCPUs (AMD EPYC).", "pydefect, finite-size charge corrections, 22 runs: 2 to 3 s each on 4 vCPUs (AMD EPYC), summing to 53 s.", "Its runs, timed or not, include those on the perfect crystal, and the semilocal search for the defect's structures."]}}